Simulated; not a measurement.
{"material": "A free film of rutile (P4₂/mnm) TiO2 with (100) faces, 6 layers of cations thick, in a 2×2 cell, at its crystal's own lattice, with 2 × (O added as a peroxide) on each face of the cell", "series": ["A free film of rutile (P4₂/mnm) TiO2 with (100) faces, 6 layers of cations thick, in a 2×2 cell, at its crystal's own lattice, with both faces ended alike. What changes is the ending."], "method": "Plane-wave PAW DFT in VASP 6.6.1, with static nuclei and a 600 eV cutoff, on a neutral periodic film of Ti24O52 with 14 Å of vacuum and a dipole correction. It was cut from the crystal's r²SCAN+rVV10 structure (indexed on a cell of 4.584, 4.584 and 2.951 Å at 90.0°, 90.0° and 90.0°), with a face of 5.901 × 9.168 Å at 90.0°. Energies are on a 2×1 k-mesh that is shifted off Γ. Levels are on a 2×2 one with Γ, which can miss a band's edge, and so are HSE06's energies, as differences from r²SCAN+rVV10's. One-shot HSE06 is HSE06's energy and levels on r²SCAN+rVV10's orbitals, without self-consistency. There is no vibrational energy, substrate or electrode. The learned potential PET-MAD, with an electrostatic term of ours, relaxed 399 arrangements of a face on 1 cut of the crystal, with the inside held, and then 39 whole films. It also relaxed 2 starts made from the forms that like films take at another thickness or strain, in a smaller cell or in a like compound. With steps from PET-MAD, r²SCAN+rVV10 relaxed 4 structures, and this is the lowest that keeps the phase. The others ended +0.08, +0.09 and +0.16 eV from it. No larger cell was searched, and no other phase unless this film or a like one fell into it. Its cations were cut only as they can be in the face's smallest cell. Every atom was free, with no symmetry. The other functionals' values are single points on that structure and on its crystal's. By our own marks, a film keeps its phase if at most a twentieth of its middle layers' bonds break, as few are new, and as vectors they lie within 0.35 Å of the crystal's on average. A bond that moves by over 1.2 Å counts as broken.", "known_errors": ["We have no measured energy for this sort of ending.", "The crystals' ionisation energies in HSE06, one-shot or self-consistent, against 9 from photoemission on oxides and GaN: 7% off on average (our mark is 10%), and 3 are too large in size; the changes between them are 71% off (mark 50%), and 24 of 27 go the right way. This missed our marks.", "A search with twice the effort, from another seed, found a lower form, by over 0.02 J/m², in 3 of 34 films with an ending or moved ions that keep their phase. The largest gain was 0.09 J/m², or 8% of their mean surface energy.", "The records give the forms so found, but a film with no such start may have missed as much.", "In PBEsol, Quantum ESPRESSO's energies for each area differ from VASP's by 1.1% on average, in 82 of our bare films.", "On average over the 83 of our bare TiO2 films that had both, one-shot HSE06 differs from self-consistent HSE06 by 1.2% in the energy for each area, -0.04 eV (-0.4%) in the ionisation energy and +0.40 eV (+10.1%) in the gap.", "All these functionals put the anatase, brookite and α-PbO₂-type crystals under rutile, but calorimetry has the first two 27 and 7 meV per cation over it (Ranade et al., 2002), so comparisons of TiO2's phases are biased against rutile."], "thickness_at_the_crystal's_density_nm": 1.38, "r²SCAN+rVV10_phase": "Of the 72 bonds that its middle has as cut, it has broken 0, and it has made 0 new. As vectors they lie 0.08 Å from the crystal's. The coordination there is 5.9. So it keeps its phase.", "energies": {"about": "The film's energy over that of its crystal and the gases, for the area of its two faces, so it's their mean. The cell takes up 2 O2, as free molecules at 0 K.", "surface_energy_J_per_m2": {"r²SCAN+rVV10": 1.358, "r²SCAN": 1.176, "PBEsol": 0.949, "LDA": 1.051, "one-shot HSE06": 1.131, "spread_as_percent_of_the_main_value": 30}, "the_compound's_usual_phase": "rutile (P4₂/mnm)", "the_film's_energy_over_that_phase's_crystal_and_the_gases_meV_per_cation": {"r²SCAN+rVV10": 382.1, "r²SCAN": 330.9, "PBEsol": 267.0, "LDA": 295.6, "one-shot HSE06": 318.2}, "coverage": "3.70 × (O added as a peroxide) per nm²", "energy_of_the_change_from_the_bare_film_eV": {"for": "each (O added as a peroxide)", "r²SCAN+rVV10": 0.328, "r²SCAN": 0.432, "PBEsol": 0.229, "LDA": -0.038, "one-shot HSE06": 0.64, "methods_agree_on_the_sign": "no"}}, "r²SCAN+rVV10_stress": {"about": "The film's stress beyond its crystal's, as the mean of its two faces. It's positive where a face would shrink, and x is along the cell's first axis.", "surface_stress_N_per_m": {"xx": 2.72, "yy": -0.25, "xy": 0.0}}, "levels_eV": {"the_top's_vacuum_over_the_bottom's": {"r²SCAN+rVV10": -0.02, "r²SCAN": -0.02, "PBEsol": -0.02, "LDA": -0.02}, "about_the_edges": "Against the vacuum beside each face. The film's own edges are its last filled and first empty levels, wherever in the film they lie. The crystal's edges are those of the bulk, placed by the mean potential at the middle layers' cations, so they leave out surface states and confinement.", "the_film's_own_edges": {"r²SCAN+rVV10": {"top": {"ionisation_energy": 7.79, "electron_affinity": 5.37}, "bottom": {"ionisation_energy": 7.81, "electron_affinity": 5.39}, "gap": 2.42}, "one-shot HSE06": {"top": {"ionisation_energy": 8.5, "electron_affinity": 4.45}, "bottom": {"ionisation_energy": 8.52, "electron_affinity": 4.47}, "gap": 4.05}}, "the_crystal's_edges": {"r²SCAN+rVV10": {"top": {"ionisation_energy": 7.73, "electron_affinity": 5.53}, "bottom": {"ionisation_energy": 7.75, "electron_affinity": 5.55}, "gap": 2.2}, "one-shot HSE06": {"top": {"ionisation_energy": 8.41, "electron_affinity": 4.6}, "bottom": {"ionisation_energy": 8.43, "electron_affinity": 4.62}, "gap": 3.81}}, "change_in_the_crystal's_ionisation_energy_from_the_bare_film_as_the_faces'_mean": {"r²SCAN+rVV10": 0.06, "one-shot HSE06": 0.05, "methods_agree_on_the_sign": "too close to tell"}, "a_triplet's_energy_over_this_state_in_r²SCAN+rVV10": "about 2.7. "}, "r²SCAN+rVV10_structure": {"about": "Coordinations are Hoppe's effective ones, with their weighted bond lengths. An anion's charge is Bader's, with its hydrogens'. A face's anions are those down to 1.2 Å under its outer layer of cations.", "space_group_within_0.05_A": "Pc", "its_cut_leaves_two_like_faces": true, "the_crystal": {"coordination": 6.0, "bond_A": 1.954, "bader_charge_e": 2.37, "anions": ["16 O on 3 cations at 1.95 Å, -1.18 e"]}, "layers_of_cations_from_the_top": {"coordination": [5.6, 5.8, 5.9, 5.9, 5.8, 5.6], "bond_A": [1.947, 1.946, 1.95, 1.95, 1.946, 1.947], "bader_charge_e": [2.28, 2.36, 2.36, 2.36, 2.36, 2.28]}, "spacings_between_them_A": [2.276, 2.326, 2.273, 2.326, 2.276], "their_changes_from_the_crystal's_percent": [-0.7, 1.5, -0.8, 1.5, -0.7], "each_face's_anions_and_any_foreign_ones_inside": {"top": ["2 O on 2 cations at 1.83 Å, -1.04 e", "4 O on 3 cations at 1.98 Å, -1.20 e", "4 O of a peroxide on 2 cations at 2.04 Å, -0.56 e"], "bottom": ["2 O on 2 cations at 1.83 Å, -1.04 e", "4 O on 3 cations at 1.98 Å, -1.20 e", "4 O of a peroxide on 2 cations at 2.04 Å, -0.57 e"]}, "cell_A": [[5.901, 0.0, 0.0], [0.0, 9.168, 0.0], [0.0, 0.0, 28.3]], "fractional_positions": {"O": "0.0012 0.2613 0.7526; 0.0013 0.7613 0.7526; 0.5013 0.1865 0.7376; 0.5013 0.6865 0.7376; 0.0013 0.6211 0.7289; 0.0012 0.1211 0.7289; 0.5013 0.8623 0.6732; 0.5013 0.3623 0.6732; 0.0013 0.3619 0.6717; 0.0012 0.8619 0.6717; 0.2548 0.1086 0.6532; 0.2549 0.6086 0.6531; 0.7477 0.6086 0.6531; 0.7477 0.1087 0.6531; 0.2515 0.9090 0.5907; 0.7510 0.4090 0.5907; 0.7510 0.9092 0.5906; 0.2515 0.4093 0.5906; 0.0010 0.6597 0.5721; 0.0015 0.1597 0.5721; 0.5010 0.1587 0.5719; 0.5014 0.6587 0.5719; 0.5006 0.8562 0.5092; 0.5018 0.3562 0.5092; 0.0005 0.3561 0.5091; 0.0018 0.8560 0.5091; 0.7513 0.1059 0.4910; 0.2511 0.6059 0.4910; 0.7513 0.6063 0.4908; 0.2511 0.1063 0.4908; 0.2512 0.4086 0.4285; 0.7511 0.9086 0.4285; 0.2512 0.9099 0.4276; 0.7512 0.4099 0.4276; 0.0034 0.6592 0.4095; 0.9989 0.1592 0.4095; 0.5034 0.1592 0.4095; 0.4989 0.6592 0.4095; 0.9979 0.8585 0.3469; 0.4979 0.3585 0.3469; 0.0045 0.3585 0.3469; 0.5045 0.8585 0.3469; 0.2511 0.1111 0.3283; 0.7512 0.6111 0.3283; 0.7511 0.1128 0.3270; 0.2512 0.6128 0.3270; 0.7511 0.3713 0.2710; 0.2512 0.8713 0.2710; 0.7512 0.9370 0.2625; 0.2512 0.4370 0.2625; 0.2512 0.0116 0.2474; 0.7511 0.5116 0.2474", "Ti": "0.2548 0.7440 0.7029; 0.7477 0.2440 0.7028; 0.2548 0.2439 0.7028; 0.7478 0.7439 0.7028; 0.0011 0.9973 0.6232; 0.0015 0.4973 0.6232; 0.5015 0.9997 0.6216; 0.5010 0.4996 0.6216; 0.7524 0.2499 0.5404; 0.2502 0.7500 0.5404; 0.7522 0.7490 0.5400; 0.2504 0.2490 0.5400; 0.5022 0.9994 0.4602; 0.5001 0.4994 0.4602; 0.0024 0.4996 0.4596; 0.9999 0.9995 0.4596; 0.7508 0.2500 0.3784; 0.2515 0.7500 0.3784; 0.2513 0.2469 0.3770; 0.7510 0.7469 0.3770; 0.9979 0.9940 0.2973; 0.0044 0.4940 0.2973; 0.4979 0.4940 0.2973; 0.5044 0.9940 0.2973"}}, "run_times": ["a crystal's r²SCAN+rVV10 relaxation in VASP, with steps from PET-MAD (6 atoms): 218 s on 8 vCPUs (AMD EPYC).", "a search of the faces with the learned potential PET-MAD, 5 runs (18 to 76 atoms): 155 to 419 s each on 16 vCPUs (AMD EPYC, Intel Xeon).", "a film's r²SCAN+rVV10 relaxation in VASP, with steps from PET-MAD (18 atoms): 491 s on 8 vCPUs (Intel Xeon).", "a film's r²SCAN+rVV10 relaxation in VASP, with steps from PET-MAD, 5 runs (76 atoms): 736 to 2,294 s each on 16 vCPUs (AMD EPYC, Intel Xeon).", "relaxations with the learned potential PET-MAD, 2 runs (76 atoms): 29 to 33 s each on 8 vCPUs (AMD EPYC, Intel Xeon).", "a film's single points in VASP, in r²SCAN+rVV10, r²SCAN, PBEsol and the LDA, with Bader's charges by critic2 (76 atoms): 2,370 s on 16 vCPUs (AMD EPYC).", "a film's r²SCAN+rVV10 single point in VASP, as a triplet (76 atoms): 5,886 s on 16 vCPUs (AMD EPYC).", "a film's one-shot HSE06 single point in VASP, after one in r²SCAN+rVV10 (76 atoms): 1,831 s on 32 vCPUs (AMD EPYC).", "a crystal's single points in VASP, in r²SCAN+rVV10, r²SCAN, PBEsol and the LDA, with Bader's charges by critic2, 3 runs (6 to 24 atoms): 78 to 435 s each on 8 vCPUs (AMD EPYC, Intel Xeon).", "a crystal's one-shot HSE06 single point in VASP, after one in r²SCAN+rVV10 (24 atoms): 330 s on 16 vCPUs (Intel Xeon).", "a crystal's one-shot HSE06 single point in VASP, after one in r²SCAN+rVV10, 2 runs (6 atoms): 182 to 351 s each on 8 vCPUs (AMD EPYC).", "a film's single points in VASP, in r²SCAN+rVV10, r²SCAN, PBEsol and the LDA, with Bader's charges by critic2 (18 atoms): 339 s on 8 vCPUs (AMD EPYC).", "a film's one-shot HSE06 single point in VASP, after one in r²SCAN+rVV10 (18 atoms): 301 s on 16 vCPUs (AMD EPYC).", "a film's HSE06 single point in VASP, after one in r²SCAN+rVV10 (18 atoms): 3,705 s on 32 vCPUs (AMD EPYC).", "a crystal's HSE06 single point in VASP, after one in r²SCAN+rVV10 (6 atoms): 1,736 s on 16 vCPUs (AMD EPYC).", "a molecule's r²SCAN+rVV10 relaxation in VASP, with steps from PET-MAD, and its single points in the other functionals (2 atoms): 832 s on 16 vCPUs (AMD EPYC)."]}